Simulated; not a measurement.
{"material": "amorphous Al₀.₈P₀.₂O₁.₇ on GaN", "family": "amorphous insulators on GaN and silicon carbide", "design": {"channel": "GaN", "host": "Al", "guest": "P", "share": 0.2, "nitrogen": 0}, "what": "one cell of amorphous Al₀.₈P₀.₂O₁.₇", "formula": "Al35O75P9", "method": "Quenched from the melt with the learned potential PET-MAD, which also gave the vibrations, and relaxed with its cell in r²SCAN (our DFT code). The gap with vibrations is from one snapshot, so its difference from the gap at rest is noisy. A gap is at Γ. It passes over one filled level for every 20 anions, and up to as many empty ones that are spread over fewer than ten atoms. Our DFT code is version 0.2.0, and VASP is version 6.6.1, in our patched build r10. PET-MAD gives forces in two ways, as the gradient of its energy and by a quicker direct prediction, which needn't agree with it. This cell was quenched with the gradient, and the glasses in the method's own check against measurements with the direct forces. The optical permittivity is from r²SCAN in VASP.", "check_against_measurements": {"summary": "Barriers for holes were compared with 18 photoemission values from three groups, mostly of simple oxides on GaN. A change of insulator within one group's values was 0.63 eV off, against 1.03 eV for predicting no change, but among the metal oxides alone it was hardly better than predicting no change. Barriers for electrons failed the same check (1.6 eV off, no better than no change), and oxynitrides, the interface's own dipole and the other properties are unchecked.", "properties": {"barrier for holes": {"bar": "missed, with an error in a change of 0.63 eV, where 0.5 was allowed and predicting no change gives 1.03", "least_change_taken_as_resolved": "0.65 eV"}}, "failed": {"barrier for electrons": "an error in a change of 1.63 eV, against a bar of 0.50 and 1.60 for predicting no change"}}, "known_limit": "Against 12 measured cases on GaN and SiC, ten of this method's conduction edges were within about 0.8 eV, as often high as low. MgO's was about 3 eV too low, and that of an oxide of Al and Ti 1.5 eV too high. So a change in the barrier for electrons between insulators was no better than predicting none.", "caveats": ["By our own rule, a cell is partly crystallised if its cations' strongest Bragg peak is over half a perfect crystal's. Glassy ones have 0.15 to 0.4 of it, and some lie between.", "The hybrid's gaps of these glasses can miss those of real films by about 2 eV either way. Silica's is 9.9 eV against a measured 8.9 (Afanas'ev and Stesmans, 2000), and MgO's barriers on GaN are 2.3 eV for holes and 0.1 for electrons, against a measured 1.2 and 2.8 (Supardan and colleagues, 2019)."], "quench_ps": 14.4, "partly_crystallised": false, "density_g_cm3": 2.506, "optical_permittivity_zz": 2.32, "gap_ev": {"r2scan": 4.367, "hse06": 5.448, "dielectric_dependent_pbe0": 8.019, "dielectric_dependent_pbe0_with_vibrations": 7.784}, "cations": {"Al": {"anions_around": 4.257, "median_bond_angstrom": 1.785}, "P": {"anions_around": 4.0, "median_bond_angstrom": 1.525}}, "largest_force_left_ev_angstrom": 0.032, "structure_from_learned_potential": {"lattice_angstrom": [[11.719, 0.0, 0.0], [0.0, 11.719, 0.0], [0.0, 0.0, 11.719]], "sites_fractional": [["Al", 0.6372, 0.233, 0.6918], ["O", 0.4838, 0.9552, 0.0641], ["Al", 0.6852, 0.3796, 0.2149], ["O", 0.3629, 0.1906, 0.5833], ["O", 0.4793, 0.7664, 0.5043], ["O", 0.8274, 0.7844, 0.7563], ["O", 0.368, 0.4328, 0.6522], ["Al", 0.8426, 0.4189, 0.3925], ["O", 0.0106, 0.9682, 0.7078], ["Al", 0.6785, 0.5692, 0.5569], ["O", 0.2763, 0.2544, 0.7976], ["O", 0.1055, 0.0301, 0.8805], ["O", 0.3393, 0.045, 0.9409], ["O", 0.0748, 0.0253, 0.1447], ["P", 0.2126, 0.2301, 0.3119], ["O", 0.4506, 0.4958, 0.8625], ["O", 0.6624, 0.4949, 0.6902], ["O", 0.6669, 0.4872, 0.1077], ["O", 0.8882, 0.8483, 0.5573], ["O", 0.1338, 0.4631, 0.5591], ["O", 0.9917, 0.484, 0.3844], ["O", 0.1723, 0.7914, 0.7651], ["O", 0.7967, 0.4764, 0.5248], ["O", 0.1626, 0.2974, 0.4106], ["O", 0.3059, 0.6432, 0.9243], ["Al", 0.7076, 0.4749, 0.9559], ["P", 0.3743, 0.5356, 0.9591], ["O", 0.7482, 0.1414, 0.0605], ["Al", 0.9656, 0.9881, 0.234], ["Al", 0.0211, 0.6986, 0.05], ["P", 0.789, 0.8076, 0.6317], ["O", 0.3247, 0.7812, 0.2034], ["Al", 0.5067, 0.4764, 0.7257], ["O", 0.2106, 0.1036, 0.344], ["O", 0.6503, 0.6078, 0.9289], ["O", 0.1791, 0.5563, 0.7326], ["Al", 0.3786, 0.2879, 0.6881], ["Al", 0.9712, 0.9715, 0.5399], ["O", 0.1688, 0.6548, 0.2878], ["O", 0.2597, 0.0227, 0.7162], ["O", 0.0644, 0.6207, 0.9288], ["Al", 0.0962, 0.159, 0.0907], ["Al", 0.9086, 0.2145, 0.6626], ["O", 0.9668, 0.6068, 0.1644], ["Al", 0.5888, 0.9675, 0.7111], ["O", 0.9609, 0.1587, 0.7902], ["O", 0.9207, 0.5001, 0.7497], ["O", 0.9039, 0.7715, 0.9997], ["Al", 0.4598, 0.2208, 0.2334], ["O", 0.0776, 0.3973, 0.8526], ["Al", 0.191, 0.971, 0.41], ["O", 0.5351, 0.1734, 0.3536], ["O", 0.6836, 0.3294, 0.362], ["O", 0.7349, 0.1264, 0.4065], ["Al", 0.157, 0.9132, 0.6893], ["Al", 0.2359, 0.1109, 0.8535], ["Al", 0.8032, 0.4368, 0.6743], ["Al", 0.2606, 0.5234, 0.6068], ["Al", 0.8308, 0.8468, 0.8909], ["Al", 0.4655, 0.9058, 0.4565], ["O", 0.3356, 0.6118, 0.5104], ["O", 0.8736, 0.8788, 0.2086], ["Al", 0.2059, 0.3362, 0.9077], ["Al", 0.357, 0.0481, 0.5989], ["Al", 0.1851, 0.6649, 0.8356], ["O", 0.9093, 0.1101, 0.5578], ["O", 0.787, 0.4908, 0.276], ["O", 0.1321, 0.7721, 0.1151], ["O", 0.5329, 0.7638, 0.0827], ["O", 0.718, 0.871, 0.9904], ["O", 0.8583, 0.5018, 0.9939], ["O", 0.1816, 0.2067, 0.9771], ["O", 0.1192, 0.933, 0.5386], ["O", 0.574, 0.286, 0.1544], ["O", 0.9763, 0.0149, 0.386], ["O", 0.448, 0.5577, 0.0639], ["O", 0.2858, 0.4388, 0.9818], ["O", 0.5521, 0.5706, 0.4753], ["O", 0.5215, 0.3188, 0.7339], ["Al", 0.4593, 0.8488, 0.185], ["O", 0.6407, 0.0996, 0.7446], ["P", 0.8494, 0.1949, 0.1232], ["P", 0.4322, 0.0727, 0.0247], ["P", 0.9909, 0.0364, 0.8207], ["O", 0.4837, 0.623, 0.6655], ["O", 0.9203, 0.2897, 0.4135], ["P", 0.1984, 0.7708, 0.2274], ["P", 0.46, 0.6444, 0.5385], ["O", 0.9557, 0.2064, 0.0503], ["O", 0.9976, 0.3285, 0.6222], ["O", 0.8121, 0.3128, 0.1631], ["O", 0.6963, 0.8962, 0.6321], ["O", 0.732, 0.6826, 0.1424], ["O", 0.3927, 0.1274, 0.1359], ["O", 0.896, 0.9807, 0.8872], ["O", 0.3341, 0.2754, 0.2922], ["O", 0.1404, 0.2502, 0.2048], ["Al", 0.0427, 0.5791, 0.2885], ["Al", 0.8159, 0.5573, 0.1427], ["O", 0.6137, 0.2416, 0.5407], ["O", 0.4931, 0.98, 0.5924], ["P", 0.6401, 0.214, 0.4187], ["O", 0.5252, 0.1423, 0.9678], ["Al", 0.7972, 0.8107, 0.108], ["O", 0.7819, 0.29, 0.6916], ["Al", 0.6332, 0.2329, 0.0165], ["Al", 0.9722, 0.5016, 0.8956], ["Al", 0.5934, 0.6249, 0.0664], ["Al", 0.0652, 0.4467, 0.7003], ["O", 0.6787, 0.3363, 0.9238], ["O", 0.7461, 0.6974, 0.5777], ["O", 0.3249, 0.9608, 0.475], ["O", 0.5, 0.9029, 0.3129], ["Al", 0.8853, 0.1419, 0.4032], ["O", 0.1576, 0.8646, 0.3081], ["O", 0.88, 0.1244, 0.2325], ["Al", 0.0497, 0.3654, 0.4761], ["Al", 0.5698, 0.8606, 0.9669], ["O", 0.5444, 0.8897, 0.8287]]}, "structure_after_r2scan": {"lattice_angstrom": [[11.628, -0.223, 0.124], [-0.223, 12.048, 0.126], [0.124, 0.126, 11.467]], "sites_fractional": [["Al", 0.6342, 0.2338, 0.6988], ["O", 0.4838, 0.9517, 0.0628], ["Al", 0.6841, 0.3772, 0.2119], ["O", 0.3677, 0.1879, 0.5782], ["O", 0.4875, 0.7719, 0.5222], ["O", 0.8304, 0.787, 0.7596], ["O", 0.3707, 0.429, 0.645], ["Al", 0.8423, 0.4134, 0.3904], ["O", 0.0139, 0.9737, 0.7098], ["Al", 0.6877, 0.5732, 0.557], ["O", 0.2724, 0.2543, 0.7931], ["O", 0.1038, 0.0347, 0.8861], ["O", 0.3351, 0.0443, 0.9473], ["O", 0.0631, 0.0256, 0.1447], ["P", 0.2107, 0.2234, 0.3143], ["O", 0.449, 0.4867, 0.8648], ["O", 0.6646, 0.4922, 0.69], ["O", 0.6612, 0.4865, 0.1079], ["O", 0.8943, 0.8531, 0.5566], ["O", 0.1421, 0.4571, 0.5507], ["O", 0.9961, 0.4755, 0.3786], ["O", 0.1734, 0.7933, 0.7613], ["O", 0.7999, 0.4794, 0.5213], ["O", 0.1591, 0.2792, 0.4196], ["O", 0.3076, 0.6352, 0.9149], ["Al", 0.7023, 0.478, 0.9527], ["P", 0.3702, 0.5315, 0.9583], ["O", 0.7443, 0.1455, 0.0536], ["Al", 0.9501, 0.9918, 0.2367], ["Al", 0.0227, 0.7027, 0.0444], ["P", 0.7928, 0.8103, 0.633], ["O", 0.3254, 0.7822, 0.2026], ["Al", 0.5074, 0.4704, 0.7256], ["O", 0.2174, 0.0994, 0.3423], ["O", 0.6484, 0.6071, 0.9262], ["O", 0.1812, 0.5604, 0.7215], ["Al", 0.3777, 0.2866, 0.6797], ["Al", 0.9727, 0.9804, 0.5419], ["O", 0.1626, 0.6616, 0.291], ["O", 0.2638, 0.0241, 0.7185], ["O", 0.0644, 0.6236, 0.9238], ["Al", 0.091, 0.1572, 0.0926], ["Al", 0.9055, 0.2163, 0.666], ["O", 0.9649, 0.6113, 0.1618], ["Al", 0.596, 0.9707, 0.7097], ["O", 0.9643, 0.1596, 0.7914], ["O", 0.9237, 0.4991, 0.7454], ["O", 0.9061, 0.7765, 0.0034], ["Al", 0.4568, 0.2157, 0.2355], ["O", 0.0783, 0.4007, 0.8524], ["Al", 0.2016, 0.9683, 0.4077], ["O", 0.529, 0.1719, 0.3594], ["O", 0.683, 0.3256, 0.362], ["O", 0.7267, 0.1275, 0.4156], ["Al", 0.1586, 0.9167, 0.6894], ["Al", 0.2374, 0.1134, 0.8563], ["Al", 0.8046, 0.4346, 0.6726], ["Al", 0.2679, 0.5208, 0.599], ["Al", 0.8333, 0.8488, 0.8938], ["Al", 0.4733, 0.9042, 0.4611], ["O", 0.3471, 0.6137, 0.5052], ["O", 0.8588, 0.8808, 0.2176], ["Al", 0.2032, 0.3343, 0.9061], ["Al", 0.3652, 0.0491, 0.5973], ["Al", 0.1888, 0.6652, 0.8259], ["O", 0.9069, 0.112, 0.5639], ["O", 0.79, 0.4849, 0.2719], ["O", 0.1336, 0.7762, 0.1116], ["O", 0.5323, 0.7612, 0.083], ["O", 0.7181, 0.8673, 0.9935], ["O", 0.8552, 0.5053, 0.991], ["O", 0.1837, 0.2068, 0.98], ["O", 0.1204, 0.9415, 0.5368], ["O", 0.5718, 0.2831, 0.153], ["O", 0.9649, 0.0217, 0.3875], ["O", 0.4412, 0.5583, 0.0653], ["O", 0.2779, 0.4369, 0.9857], ["O", 0.564, 0.5861, 0.4725], ["O", 0.5177, 0.3161, 0.7364], ["Al", 0.4634, 0.8455, 0.1865], ["O", 0.6446, 0.1012, 0.7461], ["P", 0.8447, 0.1969, 0.1204], ["P", 0.4322, 0.067, 0.0286], ["P", 0.9913, 0.0405, 0.8227], ["O", 0.4867, 0.6156, 0.6698], ["O", 0.9156, 0.288, 0.4141], ["P", 0.1974, 0.7745, 0.2269], ["P", 0.4698, 0.6486, 0.542], ["O", 0.9555, 0.2089, 0.0482], ["O", 0.9957, 0.3306, 0.6222], ["O", 0.8091, 0.3113, 0.1583], ["O", 0.7015, 0.896, 0.6331], ["O", 0.7285, 0.6781, 0.1442], ["O", 0.3957, 0.1134, 0.1459], ["O", 0.8916, 0.9839, 0.8889], ["O", 0.3316, 0.2753, 0.2872], ["O", 0.1336, 0.2429, 0.2102], ["Al", 0.04, 0.579, 0.2856], ["Al", 0.8126, 0.5592, 0.1393], ["O", 0.6086, 0.2444, 0.5462], ["O", 0.5018, 0.9861, 0.5902], ["P", 0.6352, 0.2135, 0.4234], ["O", 0.5238, 0.1415, 0.9682], ["Al", 0.7937, 0.8076, 0.1137], ["O", 0.7808, 0.2914, 0.6933], ["Al", 0.6317, 0.235, 0.013], ["Al", 0.9739, 0.5032, 0.8934], ["Al", 0.5891, 0.6244, 0.066], ["Al", 0.0676, 0.4472, 0.6949], ["O", 0.677, 0.3415, 0.9198], ["O", 0.751, 0.701, 0.5814], ["O", 0.3328, 0.9576, 0.4761], ["O", 0.5084, 0.8965, 0.3147], ["Al", 0.8787, 0.1432, 0.407], ["O", 0.1613, 0.8666, 0.3071], ["O", 0.8684, 0.1255, 0.2323], ["Al", 0.0512, 0.3612, 0.4724], ["Al", 0.57, 0.8602, 0.9667], ["O", 0.5444, 0.8905, 0.827]]}, "run_times": ["r²SCAN and HSE06 on the channel's crystal in our DFT code (4 atoms): 11 s on 16 vCPUs (Intel Xeon).", "melt and quench of the insulator on the channel with PET-MAD, 10 runs (301 atoms): 725 to 1,901 s each on 16 vCPUs (AMD EPYC, Intel Xeon).", "r²SCAN relaxation of the stack in our DFT code, 10 runs (391 atoms): 341 to 1,658 s each on 16 vCPUs (AMD EPYC, Intel Xeon).", "melt, quench and vibrations of the glass with PET-MAD, on its energy's gradient, 6 runs (119 atoms): 1,978 to 2,913 s each on 4 vCPUs (Intel Xeon).", "r²SCAN relaxation of the glass in our DFT code, 6 runs (119 atoms): 115 to 256 s each on 16 vCPUs (AMD EPYC).", "levels of the glass in our DFT code, once with HSE06 and twice with dielectric-dependent PBE0, 6 runs (119 atoms): 164 to 231 s each on 16 vCPUs (AMD EPYC)."]}